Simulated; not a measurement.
{"formula": "La2ScPt4Si3", "space_group": "P-4m2", "property": "optical response and colour of a metal", "method": {"name": "r²SCAN", "program": "dft", "known_error": "In our tests on 21 metals, its reflectance near 633 nm missed the measured one by 4 percentage points in the median, but by 19 to 28 in copper, TiN and AuAl₂, and in an earlier test by 38 in VN."}, "notes": ["The spectrum is that of independent particles, without local fields or spin–orbit coupling. The free electrons' damping isn't calculated, but taken as 0.1 eV. The transitions between bands are smeared by 0.1 eV, and their lifetimes, which would smooth peaks and dips, are left out.", "A reflectance is a flat surface's at normal incidence, and the colour is that of its mirror reflection in daylight. They and ε are means over polarisations. The film is free-standing and has that mean ε, and the sunlight is AM1.5G. The sphere is far smaller than the wavelength, and a value for a range is a mean over photon energy. The dip is the lowest clear local minimum from 390 to 750 nm, and its place is only rough.", "r²SCAN misplaces the f levels of La, so the transitions from or to them are unreliable.", "The lowest plasmon is taken as the first energy at which ε₁ rises through zero with an ε₂ under 2, or under 5 if that zero is sharp. The strongest peak of energy loss can lie far higher. Over 8 eV ε₁ often grazes zero, so the plasmon can be many eV wide, and another zero could have counted. Its energy hasn't been tested against measurement."], "structure": {"cell": {"a": 4.314, "c": 10.329}, "sites": [["La", "2g", 0, 0.5, 0.2606], ["Sc", "1a", 0, 0, 0], ["Pt", "1c", 0.5, 0.5, 0.5], ["Pt", "1d", 0, 0, 0.5], ["Pt", "2g", 0, 0.5, 0.8558], ["Si", "1b", 0.5, 0.5, 0], ["Si", "2g", 0, 0.5, 0.6217]], "relaxed_in": "r²SCAN", "starting_structure": "a calculated one from the Alexandria database"}, "values": {"unscreened_plasma_energy_of_free_electrons_eV": 3.46, "least_unscreened_plasma_energy_over_polarisations_eV": 2.52, "polarisation_of_plasmon_and_onset": "across c", "lowest_plasmon_eV": 15.08, "interband_onset_eV": null, "reflectance_percent": {"450 nm": 42, "550 nm": 39, "633 nm": 42, "650 nm": 42}, "permittivity_at_633_nm": {"ε1": 2.0, "ε2": 11}, "dip_in_reflectance": {"wavelength_nm": 390, "reflectance_percent": 34}, "interband_ε2": {"0.5 eV": 68, "0.75 eV": 46, "1 eV": 24, "1.25 eV": 19, "1.5 eV": 16, "2 eV": 11, "3 eV": 9.2, "5 eV": 9.0}, "colour_CIELAB": {"L*": 70, "a*": 2, "b*": -1, "C*": 2}, "sunlight_absorbed_by_an_opaque_piece_percent": 48, "daylight_through_a_10_nm_film_percent": 38, "width_of_hyperbolic_range_eV": 0.0, "absorption_of_a_small_sphere_in_water_um2_per_um3": {"400 to 700 nm": 17, "700 to 1350 nm": 9.1}, "mean_interband_ε2_from_800_to_2500_nm": 32}, "ground_state": {"method": "r²SCAN", "program": "dft", "energy_above_hull_meV_per_atom": 66, "magnetic_order": "none"}, "notes_on_the_results": {"notes": ["The free electrons' plasma energy is 3.46 eV (3.9 across c and 2.5 along c). The plasmon is given for light polarised across c, where the crystal conducts best. That polarisation's ε₁ first rises through zero at 1.66 eV, but with an ε₂ of 8.2 that is too damped to count as a plasmon. The lowest zero that is sharp, or has little loss, is the plasmon at 15.08 eV.", "Up to 8 eV, the mean ε₂ of the transitions between bands has a local peak of 12 at 4.2 eV. For light polarised across c, the ε₂ of the transitions between bands is already over 1 at 0.3 eV, the lowest energy that is looked at, so no onset is given. A clear window, in which it stays under 1 just above the plasmon, is looked for only where the plasmon lies under 5 eV.", "At 633 nm, by axis, ε is 5.2 + 9.7i across c and −4.3 + 15i along c. Depending on the polarisation, it reflects 36% across c and 55% along c, a contrast of 20 points by the unrounded values.", "Between 0.5 and 5 eV, a small sphere of it in water absorbs with its most prominent peak at 3.00 eV, where its cross-section for each volume is 26 μm² per μm³ and ε is 0.63 + 8.6i for the polarisation that absorbs most. By 5 eV that cross-section has risen further, to 52. The sphere's plasmon needs ε₁ near −3.5 and a small ε₂.", "From 1.67 eV to 2.37 eV, ε₁ is negative for one polarisation and positive for another, and that is the widest of several such stretches. But to count as hyperbolic it has to be larger in size than ε₂ in both, and no such range is 0.05 eV wide. Within that stretch it comes nearest at 1.78 eV, where ε is 3.1 + 7.9i across c and −6.6 + 17i along c."]}, "run_times": {"this_property": ["r²SCAN single point with independent-particle optics (10 atoms, 294 k-points, 147-point k-mesh for the optics, 166 bands, k·p interpolation between the k-points): 84 s on 4 vCPUs (AMD EPYC)."]}}